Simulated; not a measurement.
{"formula": "SrNiO3", "space_group": "P6_3/mmc", "property": "Raman spectrum", "method": {"name": "harmonic modes at Γ, from force constants and Born charges by perturbation theory in r²SCAN+U, and Raman tensors by perturbation theory in r²SCAN, with Placzek's formula for a powder's areas at 532 nm and 300 K, off resonance", "program": "The DFT code, with our own scripts for the modes, their symmetries and their areas", "known_error": "In our tests on 40 insulators, half of 110 measured Raman lines were met within 1.4%, and nine in ten within 7%; none of those crystals had an imaginary mode at Γ."}, "notes": ["Strongest means of largest area. Widths aren't calculated, and a narrow line may stand taller.", "Only a few kinds of bond are examined in naming a mode's motion, so it may also stretch others.", "The remaining notes are on the crystal's structure and ground state.", "In a compound of low-spin Fe, Co or Ni without moments, the gap in r²SCAN+U can be too wide as well as too narrow."], "caution": "Some of these results are doubtful; see the notes after them.", "values": {"lines_allowed_by_symmetry": 5, "strongest_line_cm-1": null, "strongest_line_percent_of_area": null, "strongest_line_efficiency_1e-9_per_cm_per_sr": null, "total_efficiency_1e-9_per_cm_per_sr": null, "lines": [{"frequency_cm-1": 143, "symmetry": "E2g", "area_percent_of_strongest": null, "kinetic_energy_and_motion": "Sr 100%"}, {"frequency_cm-1": 352, "symmetry": "E2g", "area_percent_of_strongest": null, "kinetic_energy_and_motion": "O 100%"}, {"frequency_cm-1": 445, "symmetry": "E1g", "area_percent_of_strongest": null, "kinetic_energy_and_motion": "O 100%; stretches Ni–O"}, {"frequency_cm-1": 554, "symmetry": "E2g", "area_percent_of_strongest": null, "kinetic_energy_and_motion": "O 100%; stretches Ni–O"}, {"frequency_cm-1": 660, "symmetry": "A1g", "area_percent_of_strongest": null, "kinetic_energy_and_motion": "O 100%; stretches Ni–O"}], "optical_modes_by_where_symmetry_allows_them": {"Raman": "A1g + E1g + 3E2g", "infrared": "2A2u + 3E1u", "neither Raman nor infrared": "A2g + 2B1g + B1u + 2B2u + 2E2u"}, "mean_electronic_permittivity": 5.62}, "structure": {"cell": {"a": 5.379, "c": 4.735}, "sites": [["Sr", "2c", "1/3", "2/3", 0.25], ["Ni", "2a", 0, 0, 0], ["O", "6h", 0.8459, 0.6918, 0.25]], "relaxed_in": "r²SCAN+U (U = 2.4 eV on Ni)", "starting_structure": "a calculated one from the Materials Cloud three-dimensional crystals database, as copied in the data set Massive Atomic Diversity"}, "ground_state": {"method": "r²SCAN+U", "program": "dft", "energy_above_hull_meV_per_atom": 17, "magnetic_order": "none"}, "notes_on_the_results": {"notes": ["By the unsettled areas, the line of largest area, at 660 cm⁻¹ and of symmetry A1g, has an efficiency of 2624 × 10⁻⁹ per cm and steradian, and 66% of the area of all the lines. Together, they have 4000 × 10⁻⁹ per cm and steradian.", "No strongest line or area counts as a value, since the structure is unstable as calculated.", "In the vibration at 660 cm⁻¹, with the largest move of an atom taken as 0.1 Å, the first-order changes of length include +0.08 Å for Ni–O (1.86 Å long) and −0.06 to 0.00 Å for Sr–O (2.69 to 2.90 Å long, and changing most at 2.90).", "With a least direct gap of only 1.85 eV in r²SCAN, the Raman strengths are rough, and in our test a gap of 1.2 eV gave ZnO the wrong strongest line. They grow fast as a gap narrows, so any error in the gap shows in them, and a laser of 2.33 eV that is near the real gap, or above it, gives other strengths, by resonance.", "An imaginary frequency means that in r²SCAN+U the crystal would distort along that vibration. Moving the atoms along the vibration at 46i cm⁻¹ would lower the space group to P6_3mc.", "An imaginary mode, A2u at 46i cm⁻¹, isn't Raman-active, and so isn't among the lines.", "Its harmonic spectrum, by frozen waves, has a mode of 68i cm⁻¹ at M, so the crystal may distort at 0 K, and all of this is for the undistorted structure.", "The remaining notes are on the crystal's structure and ground state.", "The crystal lies 17 meV per atom above another structure of this formula, one from our own calculations in space group Pnma."]}, "run_times": {"this_property": ["r²SCAN+U DFPT Γ-point phonons, permittivity and Born charges with their ground state (10 atoms, 150 k-points, 6×6×6 k-mesh for the field's response in a reduced basis, 10×10×10 k-mesh for the sum of the electric susceptibility): 2.5 min on 16 vCPUs (AMD EPYC).", "r²SCAN DFPT Raman tensors and χ⁽²⁾ with their ground state (10 atoms, 5×5×5 k-mesh, further k-points of its own for the field's response): 27 s on 16 vCPUs (AMD EPYC).", "r²SCAN single point, 2 runs (10 atoms): 5 s (5×5×5 k-mesh) and 7 s (392 k-points) on 4 vCPUs (AMD EPYC).", "r²SCAN single point with band energies, 2 runs (10 atoms, 392 k-points): 9 s (bands at 23 k-points) and 13 s (bands at 70 k-points) on 4 vCPUs (AMD EPYC).", "Together these used 49 vCPU-minutes."]}}